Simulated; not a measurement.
{"material": "amorphous Si₈₃H₁₀N₇ at 2.344 g/cm³", "family": "covalent amorphous films", "design": {"base": "Si", "second": "H", "second_percent": 10, "third": "N", "third_percent": 7, "fourth": null, "fourth_percent": 0, "packing": 100}, "nominal_atomic_percent": {"H": 10.0, "N": 7.0, "Si": 83.0}, "method": "One cell of this glass, which learned potentials quenched from the melt and DFT then relaxed. One cell's values scatter about the glass's. Springs hindered gas molecules from forming while it was hot, and where there is Si they also hinder any O from bonding to C or H. The density is an input. So fast a quench leaves far more dangling bonds than a real film has, and the composition may really crystallise or unmix. VASP then calculated the cells in r²SCAN+rVV10 at one k-point, without spin. A cell counts as relaxed if no force is over 0.15 eV/Å. A learned potential proposes how the ions follow a strain or a field, and directions in which it slides are pinned. That can leave one cell's modulus a fifth too high. The moduli are Voigt's averages, an upper bound. Neighbours are counted within 0.4 Å of the sum of their covalent radii but not across four-membered rings, and their means are over the atoms other than hydrogen. The mean bond length averages each kind of bond's median, and leaves out bonds to hydrogen. The formation energy is from the elements' crystals and molecules, whose runs had their own cutoff and k-meshes, with no correction. The electrons' responses are plain r²SCAN's. The spectrum is of independent electrons on a finer mesh, with the empty bands raised by HSE06's shift. The index is at 633 nm, from ε∞ in a finite field, with that spectrum's dispersion. A defect's absorption can pull a cell's index below √ε∞.", "check_against_measurements": {"summary": "Against measurements on deposited films, at their measured densities, this method's mean error, and its root-mean-square error in a change, were: Young's modulus 15% high and 31% (9 cases, and 4 with no value); index 31% high and 76% (10 cases, and 7 with no value); dielectric constant κ 4% low and 23% (13 cases, and 1 with no value). Over amorphous materials of all sorts, they were 1% high and 2% for 50 bond lengths, and 1% high and 13% for 53 coordination numbers. The index did no better than predicting no change. No formation energy or thermal conductivity was compared.", "properties": {"Young's modulus": {"bar": "missed, with an error in a change of 31%, against a bar of 22% and 143% for predicting no change", "least_change_taken_as_resolved": "37%"}, "dielectric constant κ": {"bar": "missed, with an error in a change of 23%, against a bar of 15% and 40% for predicting no change", "least_change_taken_as_resolved": "27%"}, "mean bond length": {"bar": "missed, with an error in a change of 2.7% among films, against a bar of 2% and 22% for predicting no change", "least_change_taken_as_resolved": "4%"}, "mean coordination number": {"bar": "missed, with an error in a change of 13% (15% among films), against a bar of 10% and 69% for predicting no change", "least_change_taken_as_resolved": "17%"}}, "failed": {"refractive index": "an error in a change of 76%, against a bar of 3.5% and 18% for predicting no change"}}, "atoms_in_the_cell": {"H": 10, "N": 8, "Si": 88}, "density_g_per_cm3": 2.344, "youngs_modulus_gpa": 102.571, "mean_coordination": 3.938, "mean_bond_length_angstrom": 2.285, "formation_energy_ev_per_atom": 0.14, "pressure_gpa": 0.242, "bulk_modulus_gpa": 71.992, "shear_modulus_gpa": 40.621, "hse06_gap_between_levels_at_gamma_ev": 0.27, "failures": ["It gave no response to a field. Its gap in r²SCAN is under 0.25 eV, which is too narrow for a finite field."], "structure_from_the_learned_potential": {"cubic_cell_side_angstrom": 12.248, "positions_angstrom": {"H": [[0.802, 0.924, 1.192], [4.485, 4.712, 2.62], [5.526, 3.313, 11.042], [4.285, 3.889, 8.11], [0.611, 1.424, 10.451], [2.364, 3.606, 3.115], [9.916, 2.812, 0.293], [3.202, 2.233, 10.742], [2.812, 1.569, 1.944], [1.38, 12.228, 3.223]], "N": [[1.395, 9.718, 3.812], [5.597, 4.031, 10.314], [0.688, 10.598, 1.317], [5.026, 1.563, 8.978], [11.007, 3.075, 5.019], [8.907, 6.124, 7.835], [3.454, 11.293, 2.302], [10.679, 12.157, 0.748]], "Si": [[9.449, 0.011, 11.772], [12.012, 9.148, 0.87], [5.653, 8.953, 10.053], [10.171, 0.825, 2.129], [8.405, 1.017, 8.942], [11.04, 3.89, 6.558], [5.827, 0.048, 5.741], [4.544, 5.533, 10.663], [7.925, 8.364, 2.326], [1.133, 4.333, 2.692], [9.844, 3.531, 3.763], [7.118, 3.169, 1.323], [5.66, 3.434, 5.047], [10.211, 7.913, 1.92], [11.81, 7.756, 7.505], [7.068, 3.325, 6.916], [11.347, 0.422, 7.599], [1.877, 8.049, 3.482], [6.995, 10.53, 2.275], [11.738, 8.702, 10.839], [2.576, 10.489, 7.856], [11.133, 0.022, 4.097], [0.169, 10.395, 4.871], [1.773, 10.931, 2.634], [4.202, 10.233, 11.485], [1.07, 11.758, 6.588], [6.793, 7.436, 0.546], [7.777, 0.616, 2.479], [11.421, 4.408, 12.235], [7.553, 7.229, 7.795], [1.97, 2.591, 7.895], [0.345, 5.651, 6.594], [10.884, 8.786, 5.563], [11.374, 3.015, 2.028], [7.736, 8.678, 11.108], [0.757, 6.124, 4.305], [3.338, 1.419, 9.483], [8.733, 3.15, 9.863], [4.615, 10.071, 1.782], [0.134, 12.026, 0.513], [9.106, 5.585, 4.441], [3.921, 0.756, 2.512], [4.678, 10.56, 6.822], [9.849, 6.047, 0.456], [10.32, 6.274, 8.858], [6.446, 7.075, 5.758], [7.251, 4.934, 10.295], [8.339, 9.445, 8.042], [10.564, 9.612, 8.977], [7.749, 1.121, 6.689], [2.027, 1.556, 5.79], [6.961, 10.524, 4.652], [2.194, 5.426, 10.448], [2.664, 11.462, 9.985], [1.918, 8.225, 7.938], [1.365, 7.539, 1.231], [9.722, 0.124, 5.939], [5.403, 6.904, 8.932], [1.269, 5.299, 0.466], [8.891, 4.833, 6.671], [7.758, 10.738, 12.214], [5.472, 3.203, 8.661], [10.471, 11.839, 9.63], [8.631, 2.227, 12.018], [5.823, 1.203, 1.214], [1.629, 7.722, 10.215], [5.284, 8.985, 5.232], [9.772, 7.434, 10.801], [5.854, 11.954, 11.672], [10.9, 4.069, 9.864], [7.587, 2.684, 3.612], [6.237, 0.389, 9.505], [7.636, 5.29, 0.34], [0.05, 2.042, 4.436], [0.473, 12.173, 10.512], [7.211, 6.604, 3.632], [4.687, 5.619, 5.396], [3.048, 8.251, 12.041], [4.642, 6.66, 0.467], [8.973, 10.144, 5.908], [4.161, 8.264, 3.305], [2.008, 4.897, 8.111], [4.25, 1.526, 4.75], [4.957, 6.075, 2.993], [3.563, 6.483, 7.365], [6.273, 10.507, 8.49], [11.908, 2.605, 8.272], [10.849, 7.074, 4.0]]}}, "structure_relaxed_by_dft": {"cubic_cell_side_angstrom": 12.248, "positions_angstrom": {"H": [[0.848, 0.937, 1.168], [4.531, 4.674, 2.758], [5.542, 3.268, 11.019], [4.331, 3.89, 8.039], [0.617, 1.321, 10.382], [2.415, 3.642, 3.197], [9.993, 2.947, 0.286], [3.182, 2.165, 10.768], [2.83, 1.597, 1.868], [1.358, 0.009, 3.26]], "N": [[1.403, 9.741, 3.866], [5.581, 3.989, 10.287], [0.682, 10.611, 1.356], [5.001, 1.543, 8.941], [10.991, 3.037, 5.054], [8.885, 6.126, 7.845], [3.442, 11.311, 2.337], [10.7, 12.152, 0.8]], "Si": [[9.489, 0.082, 11.824], [11.995, 9.175, 0.878], [5.671, 8.964, 10.07], [10.161, 0.827, 2.177], [8.363, 1.051, 8.903], [11.032, 3.869, 6.58], [5.815, 0.033, 5.685], [4.505, 5.467, 10.636], [7.909, 8.365, 2.356], [1.254, 4.438, 2.688], [9.871, 3.557, 3.765], [7.138, 3.221, 1.29], [5.617, 3.479, 5.016], [10.198, 7.943, 1.929], [11.836, 7.653, 7.474], [7.072, 3.332, 6.857], [11.323, 0.376, 7.671], [1.874, 8.073, 3.516], [6.957, 10.526, 2.191], [11.738, 8.792, 10.812], [2.571, 10.465, 7.852], [11.092, 12.209, 4.136], [0.154, 10.379, 4.925], [1.759, 10.954, 2.676], [4.238, 10.219, 11.521], [1.061, 11.766, 6.62], [6.831, 7.487, 0.507], [7.795, 0.628, 2.607], [11.416, 4.365, 0.048], [7.518, 7.225, 7.74], [1.962, 2.555, 7.9], [0.357, 5.597, 6.574], [10.874, 8.76, 5.596], [11.513, 2.994, 2.162], [7.8, 8.745, 11.078], [0.772, 6.144, 4.303], [3.317, 1.381, 9.488], [8.751, 3.15, 9.872], [4.575, 10.071, 1.793], [0.149, 12.034, 0.521], [9.101, 5.602, 4.425], [3.915, 0.782, 2.486], [4.652, 10.558, 6.783], [9.857, 6.049, 0.491], [10.309, 6.322, 8.869], [6.331, 6.985, 5.743], [7.246, 4.915, 10.238], [8.281, 9.438, 7.992], [10.542, 9.701, 8.904], [7.733, 1.116, 6.638], [2.013, 1.559, 5.757], [6.954, 10.513, 4.557], [2.146, 5.419, 10.476], [2.676, 11.408, 10.006], [1.947, 8.183, 7.929], [1.352, 7.582, 1.26], [9.708, 0.079, 5.98], [5.483, 6.876, 9.012], [1.264, 5.358, 0.5], [8.902, 4.845, 6.663], [7.784, 10.791, 12.18], [5.488, 3.169, 8.611], [10.345, 11.861, 9.68], [8.711, 2.285, 12.058], [5.882, 1.195, 1.247], [1.6, 7.735, 10.217], [5.305, 8.968, 5.217], [9.795, 7.45, 10.836], [5.86, 11.997, 11.669], [10.908, 4.093, 9.864], [7.576, 2.782, 3.591], [6.215, 0.374, 9.476], [7.636, 5.328, 0.283], [12.244, 1.995, 4.395], [0.466, 12.065, 10.515], [7.165, 6.593, 3.621], [4.481, 5.624, 5.359], [3.026, 8.221, 12.058], [4.692, 6.644, 0.405], [8.934, 10.107, 5.873], [4.16, 8.229, 3.314], [2.002, 4.856, 8.139], [4.236, 1.531, 4.722], [4.989, 6.103, 2.744], [3.604, 6.443, 7.455], [6.238, 10.492, 8.463], [11.896, 2.585, 8.303], [10.85, 7.087, 4.004]]}}, "run_times": ["melt and quenches on learned NEPs in LAMMPS, and an anneal on PET-MAD-S 1.6, 6 runs (106 to 107 atoms): 2,936 to 5,071 s each on 4 vCPUs (AMD EPYC, Intel Xeon).", "r²SCAN+rVV10 relaxation in VASP, 6 runs (106 to 107 atoms): 636 to 1,157 s each on 16 vCPUs (AMD EPYC).", "r²SCAN response to a field in VASP, 2 runs (106 to 107 atoms): 1,621 to 2,206 s each on 16 vCPUs (AMD EPYC).", "r²SCAN+rVV10 force constants in VASP, 2 runs (106 to 107 atoms): 737 to 978 s each on 16 vCPUs (AMD EPYC, Intel Xeon).", "r²SCAN+rVV10 elastic constants in VASP, 6 runs (106 to 107 atoms): 817 to 1,553 s each on 16 vCPUs (AMD EPYC, Intel Xeon).", "HSE06 levels in VASP, 4 runs (106 to 107 atoms): 113 to 170 s each on 16 vCPUs (Intel Xeon).", "r²SCAN optical spectrum in VASP, 4 runs (106 to 107 atoms): 535 to 743 s each on 16 vCPUs (Intel Xeon).", "r²SCAN response to a field in VASP, with no result, 2 runs: 104 to 137 s each on 16 vCPUs (AMD EPYC, Intel Xeon)."]}